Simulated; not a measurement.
{"formula": "CoTc2O8", "space_group": "P-3m1", "property": "one free layer's structure and bands, and the energy to peel it off the crystal", "method": {"name": "r²SCAN+U+rVV10 (U = 2.3 eV on Co), with HSE06 for the gap that is marked so", "program": "dft", "known_error": "Layers with moments or a Hubbard U are all but untested against measurement, and in our tests of r²SCAN+rVV10 on others its exfoliation energies lay within the wide scatter of measurements for three crystals and 35% under the one measurement for a fourth, the gaps of 11 monolayers were on average a fifth narrower than tunnelling spectra give on a substrate (which itself narrows them), and the ionisation energies of three dichalcogenides were within 0.15 eV of the usual values on a substrate, so that with the narrow gaps their affinities came out 0.4 to 0.6 eV too large, while wide-gap BN's ionisation energy was 1.5 eV too small. Those tests were all without HSE06."}, "notes": ["The layer's gap and levels depend on the Hubbard U, and on the program: in our tests on three such layers, two programs' gaps differed by 0.03 to 0.5 eV.", "The layer's values leave out spin–orbit coupling.", "The free layer keeps the order of spins that it has within the crystal, and no other was tried.", "The shortest contact between the crystal's layers is O–O.", "The layer was relaxed with about 14 Å of vacuum between its images, keeping its symmetry, and wasn't tested for distortions or unstable vibrations. Its cell is converged to about 0.3% by its stress, with any steps made between relaxations in fixed cells.", "The space group and the ground state are the bulk crystal's, as are the sizes of the errors in the later notes, though their warnings about the method hold for the layer too.", "The remaining notes are on the crystal's structure and ground state.", "In our tests on oxides, the gap in r²SCAN with a U missed measured ones by 0.5 eV on average, and was about as often too wide as too narrow.", "r²SCAN+U+rVV10 can choose the wrong magnetic order, or give one to a crystal that really has none."], "caution": "Some of these results are doubtful; see the notes after them.", "structure": {"free_layer": {"layer_group_in_its_standard_setting": "p-3m1", "cell": {"a": 5.711, "b": 5.711, "gamma": 120.0}, "columns": ["element", "x", "y", "height_Å", "moment_within_its_sphere_μB"], "atoms": [["Co", 0.0, 0.0, 0.0, 2.61], ["Tc", 0.3333, 0.6667, -1.738, 0.02], ["Tc", 0.6667, 0.3333, 1.738, 0.02], ["O", 0.3333, 0.6667, -3.412, 0.01], ["O", 0.1688, 0.3377, -1.167, 0.02], ["O", 0.1688, 0.8312, -1.167, 0.02], ["O", 0.6623, 0.8312, -1.167, 0.02], ["O", 0.3377, 0.1688, 1.167, 0.02], ["O", 0.8312, 0.1688, 1.167, 0.02], ["O", 0.8312, 0.6623, 1.167, 0.02], ["O", 0.6667, 0.3333, 3.412, 0.01]], "relaxed_in": "r²SCAN+U+rVV10 (U = 2.3 eV on Co)"}, "bulk_crystal": {"cell": {"a": 5.711, "c": 5.859}, "sites": [["Co", "1a", 0, 0, 0], ["Tc", "2d", "1/3", "2/3", 0.2927], ["O", "2d", "1/3", "2/3", 0.5813], ["O", "6i", 0.1692, 0.8308, 0.1964]], "relaxed_in": "r²SCAN+U+rVV10 (U = 2.3 eV on Co)", "starting_structure": "a guess, made by putting other elements into another crystal's structure, and relaxing or resizing it with learned potentials"}}, "values": {"exfoliation_energy_meV_per_Å2": 24.9, "exfoliation_energy_meV_per_atom": 64, "layer_band_gap_eV": 2.63, "layer_gap_is_direct": null, "layer_least_direct_gap_within_one_spin_eV": 2.69, "layer_least_direct_gap_at": "M", "layer_band_gap_hse06_eV": 3.34, "layer_ionisation_energy_eV": 7.96, "layer_electron_affinity_eV": 5.33, "layer_magnetic_order": "ferromagnetic", "layer_net_moment_μB_per_formula_unit": 3.0, "layer_thickness_between_outermost_nuclei_Å": 6.82, "layer_strain_when_freed_percent": 0.0, "layer_spacing_in_the_crystal_Å": 5.86, "shortest_contact_between_layers_Å": 3.14}, "ground_state": {"method": "r²SCAN+U+rVV10", "program": "dft", "energy_above_hull_meV_per_atom": 0, "magnetic_order": "ferromagnetic", "kind_of_order_is_decided_in_this_method": false}, "notes_on_the_results": {"notes": ["Those differ slightly, which adds to the error of any difference between the runs, and can by itself fail a check.", "The layer's gap comes out indirect, with its valence top at M and its conduction bottom at K, but by under 0.1 eV, too little for the method to settle.", "In HSE06, by the DFT code, at the same positions and without spin–orbit coupling, the layer's gap is 3.34 eV. The crystal's gap in HSE06 is 3.19 eV.", "Its electrons with a Hubbard U keep the orbitals that they fill in the crystal.", "The remaining notes are on the crystal's structure and ground state.", "The magnetic order is undecided, since the lowest states are too close to rank with confidence.", "The gap depends on the order: in r²SCAN+U+rVV10 and on the same k-points, another state, with opposed spins and no net moment, has a gap that is 0.06 eV wider."]}, "run_times": {"this_property": ["r²SCAN+U+rVV10 single point, 3 runs (11 atoms, spin-polarised): from 8 s (80 k-points) to 28 s (16 k-points, cell with vacuum) on 4 vCPUs (AMD EPYC), summing to 61 s.", "r²SCAN+U+rVV10 single point (11 atoms, 80 k-points, spin-polarised): 7 s on 16 vCPUs (AMD EPYC).", "r²SCAN+U+rVV10 relaxation in a fixed cell (11 atoms, 16 k-points, spin-polarised, cell with vacuum, 6 steps): 19 s on 16 vCPUs (AMD EPYC).", "r²SCAN+U+rVV10 single point with band energies, 2 runs (11 atoms, 16 k-points, spin-polarised, cell with vacuum): 16 s (bands at 20 k-points) and 19 s (bands at 33 k-points) on 16 vCPUs (AMD EPYC).", "HSE06 single point with band energies, 2 runs (11 atoms, spin-polarised): 37 s (4×4×4 k-mesh, bands at 2 k-points) and 43 s (16 k-points, bands at 3 k-points, cell with vacuum) on 16 vCPUs (AMD EPYC).", "HSE06 single point with band energies (11 atoms, 4×4×4 k-mesh, bands at 2 k-points, spin-polarised): 79 s on 16 vCPUs (AMD EPYC).", "PBEsol+U single point (11 atoms, 18 k-points, spin-polarised): 5 s on 4 vCPUs (AMD EPYC).", "PBEsol+U search for the lowest filling of the orbitals (11 atoms, 18 k-points, spin-polarised, light settings): 65 s on 4 vCPUs (AMD EPYC).", "PBEsol+U single point, 5 runs (11 atoms, 18 k-points, spin-polarised): 5 to 19 s each on 4 vCPUs (AMD EPYC), summing to 55 s.", "Together these used 71 vCPU-minutes."]}}